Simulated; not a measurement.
{"formula": "GaAlN2", "space_group": "P3m1", "property": "point defect", "of": {"defect": "Cr on Ga's site"}, "method": {"name": "HSE06 supercell at one k-point, with the atoms held where r²SCAN left them after a search in PBEsol, and corrected for its size", "program": "VASP 6.6.1, with our DFT code for the band gap and the permittivities, and pydefect 0.10.1 for the correction", "known_error": "Twelve levels of V to Ni in five semiconductors, none an oxide or halide, lay 0.2 eV too near the valence band on average and up to 0.75."}, "notes": ["Charges from +3 to −3 were calculated, in a supercell of 64 atoms whose images lie 9.8 Å apart. There, at one mean-value k-point, away from Γ, VASP relaxed 37 defect structures with PBEsol, and then, with r²SCAN, the best at each charge that the defect held. A relaxation stops, often at its first step in the second functional, once it is predicted to gain under 4 meV more in the first or 8 meV in the second, and that gain is counted. One that runs out of steps may have up to 50 meV left. The size correction (after Kumagai and Oba) uses a static permittivity of 8.6 to 9.7 by axis.", "VASP then ran HSE06 on six of the defect's structures and on the perfect cell, with the atoms held. Those are the states that were stable in r²SCAN or might become so, and the hybrid hasn't tested any other charge. The valence-band top is the perfect cell's highest level, moved by r²SCAN's step from its k-point to the true top, and the gap of 4.2 eV is HSE06's by our DFT code.", "Only the nearest neighbours are listed, so longer bonds may be left out.", "The remaining notes are on the crystal's structure and ground state.", "The gap in r²SCAN is typically 20 to 30% too narrow, by our tests."], "caution": "Some of these results are doubtful; see the notes after them.", "values": {"host_band_gap_eV": 4.21, "stable_charges": [1, 0, -1], "transition_levels": [{"charges": "+1/0", "above_valence_band_eV": 2.32, "below_conduction_band_eV": 1.89}, {"charges": "0/-1", "above_valence_band_eV": 3.45, "below_conduction_band_eV": 0.76}]}, "structure": {"cell": {"a": 3.143, "c": 5.093}, "sites": [["Ga", "1a", 0, 0, 0], ["Al", "1b", "1/3", "2/3", 0.498], ["N", "1a", 0, 0, 0.3851], ["N", "1b", "1/3", "2/3", 0.8698]], "relaxed_in": "r²SCAN", "starting_structure": "a calculated one from the Materials Project"}, "ground_state": {"method": "r²SCAN", "program": "our DFT code", "energy_above_hull_meV_per_atom": 8, "magnetic_order": "none"}, "notes_on_the_results": {"notes": ["As the Fermi level rises through the gap, the defect's charge goes from +1 to 0, then −1. (+1/0) lies 2.32 eV above the valence-band top and 1.89 eV below the conduction-band bottom. (0/−1) lies 3.45 eV above the valence-band top and 0.76 eV below the conduction-band bottom.", "Counting from the valence-band top, the study from r²SCAN's energies, in the same gap, has (+3/+2) at 0.00 eV; (+2/+1) at 0.43 eV; (+1/0) at 2.69 eV; (0/−1) at 3.73 eV.", "At a charge of +1, with two unpaired electrons and 90% of the atoms' spin on one Cr, it has 4 N at 1.86 to 1.91 Å, where Ga had 4 N at 1.93 to 1.96 Å. At a charge of 0, with three unpaired electrons and 94% of the atoms' spin on one Cr, it has 4 N at 1.94 to 2.02 Å, where Ga had 4 N at 1.93 to 1.96 Å. At a charge of −1, with four unpaired electrons and 96% of the atoms' spin on one Cr, it has 4 N at 2.01 to 2.08 Å, where Ga had 4 N at 1.93 to 1.96 Å.", "At a charge of +1 at least one starting structure didn't settle, or rearranged the whole cell, and is left out. Where Cr has a partly filled d or f shell, its levels are less sure, since its structures and spins are r²SCAN's, and a hybrid too can misplace such a shell.", "HSE06 often makes so wide a gap too narrow, by a few tenths of an eV or, in the widest, by over 2 eV, so levels may lie further from one edge or both than is given, and one just inside the true gap may be missed."]}, "run_times": {"this_property": ["Our DFT code, r²SCAN single point (4 atoms, 243 k-points): 3 s on 4 vCPUs (AMD EPYC 9R45).", "Our DFT code, HSE06 single point (4 atoms, 144 k-points): 5 s on 16 vCPUs (AMD EPYC).", "Our DFT code, r²SCAN single point with band energies (4 atoms, 450 k-points, bands at 4 k-points): 4 s on 4 vCPUs (AMD EPYC).", "Our DFT code, r²SCAN DFPT Γ-point phonons, permittivity and Born charges with their ground state (4 atoms, 243 k-points, further k-points of its own for the field's response): 25 s on 4 vCPUs (Intel Xeon Platinum 8259CL).", "pydefect, finite-size charge corrections, 42 runs: 2 to 3 s each on 4 vCPUs, summing to 89 s.", "Its runs, timed or not, include those on the perfect crystal, and the semilocal search for the defect's structures."]}}